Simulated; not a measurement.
{"formula": "C8H16N2S4", "space_group": "P2_1/c", "property": "band gap", "method": {"name": "HSE06, without phonons or spin–orbit coupling, but for the values that name the coupling", "program": "dft", "known_error": "In our tests on crystals of molecules or rare-gas atoms, HSE06's gap was 2 to 4.6 eV narrower than our G₀W₀'s and 3.8 narrower than one measured band gap, though 0.3 above one edge of absorption."}, "notes": ["HSE06's band edges were sought on its k-mesh, at points where the ground state's bands lie at or near their edges, and where its own levels pointed to a narrower gap. So a place that symmetry doesn't fix is usually taken from those bands, and is only rough.", "Coordinates of k are in the reciprocal axes of the conventional cell."], "values": {"band_gap_eV": 4.27, "gap_type": "indirect", "valence_top_at": "Γ", "conduction_bottom_at": "near k = (0.32, 0, 0.21)", "least_direct_gap_eV": 4.32, "least_direct_gap_at": "near k = (0.18, 0.04, 0.26)", "band_gap_with_spin_orbit_eV": 4.27}, "structure": {"cell": {"a": 5.98, "b": 7.512, "c": 13.239, "beta": 92.22}, "sites": [["C", "4e", 0.0063, 0.2177, 0.1672], ["C", "4e", 0.2681, 0.138, 0.3036], ["C", "4e", 0.3462, 0.0337, 0.1344], ["C", "4e", 0.4352, 0.5638, 0.0323], ["H", "4e", 0.0366, 0.6663, 0.4079], ["H", "4e", 0.0346, 0.1385, 0.6629], ["H", "4e", 0.1305, 0.6936, 0.2826], ["H", "4e", 0.2737, 0.0522, 0.0585], ["H", "4e", 0.2549, 0.5472, 0.0191], ["H", "4e", 0.3534, 0.6084, 0.652], ["H", "4e", 0.4825, 0.7017, 0.0183], ["H", "4e", 0.5161, 0.0876, 0.1373], ["N", "4e", 0.2073, 0.1267, 0.2056], ["S", "4e", 0.124, 0.2511, 0.3881], ["S", "4e", 0.4803, 0.5207, 0.1656]], "relaxed_in": "r²SCAN+rVV10", "starting_structure": "a measured one from the Crystallography Open Database"}, "ground_state": {"method": "r²SCAN+rVV10", "program": "dft", "energy_above_hull_meV_per_atom": 140, "band_gap_eV": 3.42, "magnetic_order": "none"}, "notes_on_the_results": {"notes": ["Spin–orbit coupling doesn't change the gap in r²SCAN on this structure, and so is taken not to change HSE06's.", "The remaining notes are on the crystal's structure and ground state.", "Its volume ends 7% smaller than in the measured structure from which it began. The calculation leaves out thermal and zero-point expansion."]}, "run_times": {"this_property": ["HSE06 single point with band energies (60 atoms, 18 k-points, bands at 8 k-points): 42 s on 32 vCPUs (AMD EPYC).", "r²SCAN single point, 2 runs (60 atoms): 10 s (16 k-points) and 12 s (72 k-points) on 16 vCPUs (AMD EPYC).", "r²SCAN single point with band energies, 3 runs (60 atoms, 16 k-points): from 8 s (bands at 10 k-points) to 20 s (bands at 56 k-points) on 16 vCPUs (AMD EPYC), summing to 43 s.", "r²SCAN+SOC single point with band energies (60 atoms, 16 k-points, with a search for the band edges over many further k-points): 22 s on 16 vCPUs (AMD EPYC).", "Together these used 46 vCPU-minutes.", "Of these, the runs added for a study of the band edges with spin–orbit coupling (methods run: r²SCAN, r²SCAN+SOC) used 23 vCPU-minutes.", "A calculation may also rest on runs that weren't added for it."]}}